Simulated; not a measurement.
{"formula": "C13H11NO4", "space_group": "P-1", "property": "spin–orbit splittings at the band edges", "method": {"name": "r²SCAN with spin–orbit coupling", "program": "dft", "known_error": "In our tests on 11 semiconductors with no atom heavier than tellurium, r²SCAN's split-off energies were typically 5% under the measured ones (in Carrier and Wei, arXiv:cond-mat/0403409), while its gaps are usually too narrow, and its spin splittings have had only one test against measurement (Sakano et al., arXiv:1205.3005)."}, "notes": ["The bands, and so the gap, were made self-consistent with spin–orbit coupling, with no atom moved.", "The crystal has an inversion, which with time reversal keeps every level twofold, so no band's spins are split.", "Coordinates of k are in the reciprocal axes of the conventional cell.", "The remaining notes are on the crystal's structure and ground state.", "In a crystal of molecules, the gap in r²SCAN+rVV10 was typically 35 to 45% narrower than by G₀W₀ in our tests."], "structure": {"cell": {"a": 5.399, "b": 7.153, "c": 14.988, "alpha": 95, "beta": 95.31, "gamma": 111.32}, "sites": [["C", "2i", -0.0177, 0.1611, 0.3725], ["C", "2i", 0.0618, 0.3347, 0.8984], ["C", "2i", 0.1674, 0.7278, 0.6474], ["C", "2i", 0.1671, 0.2136, 0.4569], ["C", "2i", 0.1713, 0.9453, 0.3731], ["C", "2i", 0.2454, 0.2902, 0.966], ["C", "2i", 0.2628, 0.7773, 0.3553], ["C", "2i", 0.3466, 0.7432, 0.7272], ["C", "2i", 0.3958, 0.8857, 0.8043], ["C", "2i", 0.3166, 0.2566, 0.1209], ["C", "2i", 0.3579, 0.3968, 0.1962], ["C", "2i", 0.4744, 0.6031, 0.7283], ["C", "2i", 0.4363, 0.1141, 0.1201], ["H", "2i", 0.0466, 0.2467, 0.8334], ["H", "2i", 0.1338, 0.6926, 0.0805], ["H", "2i", 0.1569, 0.4954, 0.8913], ["H", "2i", 0.144, 0.6062, 0.5945], ["H", "2i", 0.1285, 0.6695, 0.2999], ["H", "2i", 0.267, 0.7033, 0.4158], ["H", "2i", 0.3005, 0.9954, 0.8045], ["H", "2i", 0.2645, 0.5069, 0.1934], ["H", "2i", 0.4359, 0.4924, 0.6692], ["H", "2i", 0.4677, 0.834, 0.3381], ["H", "2i", 0.3999, 0.0051, 0.0611], ["O", "2i", 0.1473, 0.2651, 0.047], ["O", "2i", 0.2235, 0.3435, 0.5204], ["O", "2i", 0.2858, 0.0701, 0.4533], ["O", "2i", 0.4598, 0.2831, 0.9538], ["N", "2i", -0.0026, -0.0095, 0.3241]], "relaxed_in": "r²SCAN+rVV10", "starting_structure": "a measured one from the Crystallography Open Database"}, "values": {"r²SCAN_gap_without_the_coupling_eV": 2.29, "r²SCAN_gap_with_the_coupling_eV": 2.29, "valence_top_at": "near k = (−0.17, 0.04, 0.25)", "conduction_bottom_at": "near k = (0.5, −0.17, 0.33)", "valence_spin_splitting_meV": 0, "valence_spin_splitting_coefficient_α_eV_Å": 0, "conduction_spin_splitting_meV": 0, "conduction_spin_splitting_coefficient_α_eV_Å": 0}, "ground_state": {"method": "r²SCAN+rVV10", "program": "dft", "energy_above_hull_meV_per_atom": 227, "magnetic_order": "none"}, "notes_on_the_results": {"notes": ["Without the coupling, neither edge is a threefold level that lies clear of the other bands, so no split-off energy is given.", "The remaining notes are on the crystal's structure and ground state.", "Its volume ends 10% smaller than in the measured structure from which it began. The calculation leaves out thermal and zero-point expansion."]}, "run_times": {"this_property": ["r²SCAN single point, 2 runs (58 atoms): 6 s (24 k-points) and 21 s (80 k-points) on 16 vCPUs (AMD EPYC).", "r²SCAN single point with band energies, 2 runs (58 atoms, 24 k-points): 16 s (bands at 79 k-points) and 22 s (bands at 53 k-points) on 16 vCPUs (AMD EPYC).", "r²SCAN+SOC single point with band energies (58 atoms, 24 k-points, with a search for the band edges over many further k-points): 33 s on 16 vCPUs (AMD EPYC).", "Together these used 26 vCPU-minutes."]}}